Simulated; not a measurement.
{"formula": "LiSrFeF6", "space_group": "P2_1/c", "property": "effective masses", "method": {"name": "r²SCAN+U without spin–orbit coupling or phonons, as the bare bands' conductivity masses, averaged over each edge's carriers at 300 K", "program": "The DFT code and BoltzTraP2 26.3.1"}, "notes": ["A carrier's mass is the harmonic mean over directions.", "The distance to the next band is the least at one k-point, among the states within 0.1 eV of the edge.", "The moments are held in their order, which a real crystal may have lost at 300 K. Another order, even of nearly the same energy, can halve or double a heavy mass.", "Values are capped at 50 mₑ. A heavier mass is only rough, and the interpolation's noise can make it far too light.", "These masses can depend strongly on the U, and with the same U two codes differed by a quarter in one of our tests. Real carriers in such a crystal may hop as small polarons, which are left out.", "Coordinates of k are in the reciprocal axes of the conventional cell.", "The remaining notes are on the crystal's structure and ground state.", "In our tests on five chlorides and bromides, the gap in r²SCAN with a U was up to 1.5 eV too narrow. We have tested no fluoride, whose gap may be several eV too narrow.", "r²SCAN+U can choose the wrong magnetic order, or give one to a crystal that really has none."], "caution": "Some of these results are doubtful; see the notes after them.", "structure": {"cell": {"a": 5.306, "b": 8.696, "c": 10.228, "beta": 92.68}, "sites": [["Li", "4e", 0.2039, 0.0814, 0.2598], ["Sr", "4e", 0.2504, 0.7005, 0.5029], ["Fe", "4e", 0.2932, 0.0828, 0.7399], ["F", "4e", 0.0247, 0.0406, 0.8632], ["F", "4e", 0.11, 0.2331, 0.6393], ["F", "4e", 0.1293, 0.5861, 0.148], ["F", "4e", 0.3834, 0.2421, 0.3519], ["F", "4e", 0.4053, 0.5939, 0.8566], ["F", "4e", 0.5125, 0.5371, 0.363]], "relaxed_in": "r²SCAN+U (U = 2.5 eV on Fe)", "starting_structure": "a calculated one from the Materials Project"}, "values": {"electron_mass_mₑ": "over 50", "electron_masses_by_direction_mₑ": {"along b": "over 50", "along a": "over 50", "normal to the ab plane": "over 50"}, "electron_density_of_states_mass_mₑ": "over 50", "conduction_bottom_at": "zone-boundary point k = (0.5, 0, 0)", "distance_to_the_next_conduction_band_of_its_spin_eV": 0.0, "hole_mass_mₑ": 29, "hole_masses_by_direction_mₑ": {"along b": 13, "along a": 38, "normal to the ab plane": "over 50"}, "hole_density_of_states_mass_mₑ": 18, "effective_density_of_valence_states_at_300_K_per_cm3": 1.9e+21, "valence_top_at": "zone-boundary point k = (0.5, 0, −0.5)", "distance_to_the_next_valence_band_of_its_spin_eV": 0.0}, "ground_state": {"method": "r²SCAN+U", "program": "dft", "energy_above_hull_meV_per_atom": 0, "magnetic_order": "antiferromagnetic", "kind_of_order_is_decided_in_this_method": false}, "notes_on_the_results": {"notes": ["The conduction band comes within 0.02 eV of its bottom at the zone-boundary point k = (0.5, 0, −0.5) too.", "Electrons, whose edge lies at the zone-boundary point k = (0.5, 0, 0): 800 mₑ along b, 810 along a and over 90000 normal to the ab plane, with a harmonic mean of 1200. Their band comes within 0.02 eV of that edge at the zone-boundary point k = (0.5, 0, −0.5), where the gap counts as direct. Their density-of-states mass, with all bands and valleys, is 57 mₑ. At the edge's own wavevector, the next band of its spin lies 0.01 eV higher. Among the states within 0.1 eV of the edge, that vertical distance falls to zero.", "Holes, whose edge lies at the zone-boundary point k = (0.5, 0, −0.5): 13.0 mₑ along b, 38.5 along a and over 2100 normal to the ab plane, with a harmonic mean of 29.1. Their density-of-states mass, with all bands and valleys, is 17.9 mₑ. At the edge's own wavevector, the next band of its spin lies 0.04 eV lower. Among the states within 0.1 eV of the edge, that vertical distance falls to zero.", "The remaining notes are on the crystal's structure and ground state.", "The magnetic order is undecided, since the lowest states are too close to rank with confidence."], "on_the_method": {"known_error": "We have no test on magnets or on bands as narrow as its electrons' and holes', whose masses depend strongly on the functional and the U, and whose real carriers often hop as small polarons."}}, "run_times": {"this_property": ["r²SCAN+U single point with band energies, 8 runs (36 atoms, 90 k-points, spin-polarised): from 66 s (bands at 1 k-point) to 4.6 min (bands at 154 k-points) on 16 vCPUs (AMD EPYC), summing to 24 min.", "BoltzTraP2, band interpolation and Boltzmann transport (36 atoms, 20 bands, 241 irreducible k-points): 6 s on 4 vCPUs (Intel Xeon).", "Together these used 6.4 vCPU-hours."]}}